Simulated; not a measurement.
{"formula": "RhPt6Au", "space_group": "C2/m", "property": "plasma frequency and Fermi velocity", "method": {"name": "r²SCAN", "program": "The DFT code and BoltzTraP2 26.3.1", "known_error": "In our tests on 28 metals, its plasma frequencies missed the measured ones by 13% in the median and were mostly too high, most of all in the magnets Fe and FeSn, at 1.7 and 2.6 times the measured."}, "notes": ["The sums over the Fermi surface are at 300 K, without spin–orbit coupling. The plasma frequency is Drude's, unscreened. All electrons are taken to have one mean free path λ, which isn't calculated. Correlations that make electrons heavier are left out.", "These are the figures of the magnetic order that is given, and can change much with that order.", "The remaining notes are on the crystal's structure and ground state.", "The magnetic orders were compared without spin–orbit coupling, which is strong on Rh, and can change which is lowest.", "r²SCAN can give a metal moments that are too large, or that the real one lacks, and can choose the wrong order."], "caution": "Some of these results are doubtful; see the notes after them.", "values": {"plasma_frequency_eV": 5.37, "rms_fermi_velocity_1e5_m_per_s": 3.86, "resistivity_times_mean_free_path_1e-16_ohm_m2": 7.94, "lowest_plasma_frequency_eV": 5.01, "highest_plasma_frequency_eV": 5.62, "resistivity_times_mean_free_path_along_best_axis_1e-16_ohm_m2": 7.21, "resistivity_times_mean_free_path_along_worst_axis_1e-16_ohm_m2": 9.08, "spin_polarisation_of_current_percent": 22}, "structure": {"cell": {"a": 8.846, "b": 3.925, "c": 7.952, "beta": 116.63}, "sites": [["Rh", "2a", 0, 0, 0], ["Pt", "4i", 0.2475, 0, 0.3708], ["Pt", "4i", 0.25, 0, 0.8779], ["Pt", "4i", 0.4991, 0, 0.7575], ["Au", "2c", 0, 0, 0.5]], "relaxed_in": "r²SCAN", "starting_structure": "a calculated one from the Alexandria database"}, "ground_state": {"method": "r²SCAN", "program": "dft", "energy_above_hull_meV_per_atom": 38, "magnetic_order": "ferromagnetic"}, "notes_on_the_results": {"notes": ["The plasma frequency is 5.62 eV along b, 5.45 at 12° from the normal to the bc plane and 5.01 at 12° from c, with a root mean square of 5.37.", "The resistivity times λ is 7.21 × 10⁻¹⁶ Ω m² along b, 7.76 at 12° from the normal to the bc plane and 9.08 at 12° from c, with a harmonic mean of 7.94.", "The mean plasma frequency is 4.19 eV for the majority spin and 3.35 eV for the minority spin, which add in squares. In these sums the two spins have 0.44 and 0.70 states per eV and atom, with root-mean-square velocities of 4.85 and 3.08 × 10⁵ m/s. With one relaxation time, the current's spin polarisation is 22%, in favour of the majority spin.", "A check of the slopes at some points suggests that the interpolation makes the plasma frequency about 5% too low."]}, "run_times": {"this_property": ["r²SCAN single point with band energies, 38 runs (8 atoms, 810 k-points, spin-polarised): from 21 s (bands at 519 k-points) to 1.9 min (bands at 520 k-points) on 16 vCPUs, summing to 32 min.", "BoltzTraP2, band interpolation and Boltzmann transport, 3 runs (8 atoms): from 22 s (18 bands, 163 irreducible k-points) to 28 s (19 bands, 1,363 irreducible k-points) on 4 vCPUs (AMD EPYC), summing to 73 s.", "BoltzTraP2, band interpolation and Boltzmann transport, 2 runs (8 atoms, 19 bands): 67 s (3,727 irreducible k-points) and 7.6 min (10,918 irreducible k-points) on 32 vCPUs (AMD EPYC).", "Together these used 13 vCPU-hours."]}}